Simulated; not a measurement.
{"formula": "Ba2SrLaS4", "space_group": "P2/m", "property": "relaxed structure and formation energy", "method": {"name": "r²SCAN+rVV10", "program": "dft"}, "notes": ["A learned potential took the relaxation's first steps, and DFT finished it. No distortion of lower symmetry was looked for, except any that an order of spins or orbitals brings, so the crystal may be unstable against one.", "The hull is built from a list of measured and predicted phases of these elements, in the same method. Most of those were relaxed by a learned potential and then loosely by DFT, which in a few left the potential's cell as it was.", "The states at the Fermi level are averaged over about 0.1 eV.", "A label such as Ba1 counts that element's sites, in the structure's order.", "Our list of phases has no other structure of this formula, so none was compared."], "values": {"formation_energy_eV_per_atom": -2.436, "energy_above_hull_meV_per_atom": 27, "cohesive_energy_eV_per_atom": 5.3, "band_gap_eV": 0.0, "states_at_fermi_level_per_eV_per_atom": 0.26, "unenhanced_sommerfeld_coefficient_mJ_per_K2_per_mol_of_atoms": 0.61, "density_g_per_cm3": 4.52, "volume_Å3_per_atom": 28.94, "magnetic_order": "none", "dimensions_of_bonding": 3, "is_polar": false, "nearest_neighbours_Å": {"La–S": 2.95, "Sr–S": 3.0, "Ba–S": 3.14}, "neighbours": {"Ba1": "6 S (4 at 3.18 and 2 at 3.19 Å) [BaS₆ octahedron, angles 85 to 95°]", "Ba2": "6 S at 3.14 Å [BaS₆ octahedron, angles 85 to 95°]", "Sr": "6 S (4 at 3.00 and 2 at 3.01 Å) [SrS₆ octahedron, angles 86 to 94°]", "La": "6 S (2 at 2.95 and 4 at 2.96 Å) [LaS₆ octahedron, angles 87 to 93°]", "S1": "1 La at 2.95 Å, 2 Sr at 3.00 Å and 3 Ba (2 at 3.14 and 1 at 3.19 Å)", "S2": "2 La at 2.96 Å, 1 Sr at 3.01 Å and 3 Ba (1 at 3.14 and 2 at 3.18 Å)"}, "lowest_mixture_of_other_formulas": [{"formula": "BaS", "space_group": "Fm-3m", "share_of_atoms": 0.5, "formation_energy_eV_per_atom": -2.448, "structure_is_from": "the Materials Project"}, {"formula": "LaS", "space_group": "Fm-3m", "share_of_atoms": 0.25, "formation_energy_eV_per_atom": -2.466, "structure_is_from": "the Materials Project"}, {"formula": "SrS", "space_group": "Fm-3m", "share_of_atoms": 0.25, "formation_energy_eV_per_atom": -2.489, "structure_is_from": "the Materials Project"}], "energy_above_that_mixture_meV_per_atom": 27}, "structure": {"cell": {"a": 7.483, "b": 4.316, "c": 7.588, "beta": 109.17}, "sites": [["Ba", "1a", 0, 0, 0], ["Ba", "1e", 0.5, 0.5, 0], ["Sr", "1f", 0, 0.5, 0.5], ["La", "1g", 0.5, 0, 0.5], ["S", "2m", 0.2489, 0, 0.7294], ["S", "2n", 0.262, 0.5, 0.2728]], "relaxed_in": "r²SCAN+rVV10", "before_relaxation": {"source": "a calculated one from the Alexandria database", "space_group": "P2/m", "cell": {"a": 7.541, "b": 4.352, "c": 7.637, "beta": 109.19}, "sites": [["Ba", "1a", 0, 0, 0], ["Ba", "1e", 0.5, 0.5, 0], ["Sr", "1f", 0, 0.5, 0.5], ["La", "1g", 0.5, 0, 0.5], ["S", "2m", 0.2496, 0, 0.7281], ["S", "2n", 0.2637, 0.5, 0.2746]]}}, "notes_on_the_results": {"notes": ["Through its 6 S, Ba1 shares edges with 6 Ba, 4 Sr and 2 La, and corners with 6 La. Through its 6 S, Ba2 shares edges with 6 Ba, 2 Sr and 4 La, and corners with 6 Sr. Through its 6 S, Sr shares edges with 6 Ba, 2 Sr and 4 La, and corners with 6 Ba. Through its 6 S, La shares edges with 6 Ba, 4 Sr and 2 La, and corners with 6 Ba.", "The formation energy is relative to bcc Ba, fcc Sr (ferromagnetic in r²SCAN+rVV10, unlike the real metal; the moments lower that metal by about 8 meV per Sr atom), double hcp La and orthorhombic S₈.", "No lower state came from starting with parallel spins."], "on_the_method": {"known_error": "On compounds with a large volume per atom in our tests, it missed measured formation enthalpies by 0.06 eV per atom and volumes by 1.7% on average. Its competing phases and elements may have used any of our builds. Put on one zero, their energies agreed within 0.13 meV per atom in nine of ten, but about one magnetic run in fifty ended in another state."}}, "run_times": {"relaxation_and_ground_state": ["The learned potential PET-MAD, first guess at the structure, which DFT may not use (8 atoms): 10 s on 4 vCPUs (AMD EPYC).", "r²SCAN+rVV10 single point, 2 runs (8 atoms): 10 s (128 k-points, light settings) and 13 s (48 k-points, spin-polarised) on 4 vCPUs (AMD EPYC).", "r²SCAN+rVV10 single point, 3 runs (8 atoms): from 8 s (128 k-points, spin-polarised, light settings) to 10 s (384 k-points) on 16 vCPUs (AMD EPYC), summing to 27 s.", "r²SCAN+rVV10 relaxation (8 atoms, 168 k-points, 5 steps): 11 s on 16 vCPUs (AMD EPYC).", "r²SCAN+rVV10 single point with band energies (8 atoms, 224 k-points, bands at 297 k-points): 11 s on 16 vCPUs (AMD EPYC).", "Together these used 15 vCPU-minutes."]}}